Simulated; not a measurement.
{"formula": "La2Ir4InGa3", "space_group": "P-4m2", "property": "orbital make-up of the electronic states", "method": {"name": "r²SCAN, with Löwdin's projections of the states", "program": "our DFT code", "known_error": "In our tests on 61 crystals, our DFT code and VASP agreed within 0.05 eV on a centre and 1 point on a share nine times in ten, but another choice of orbitals often changes a share by 10 to 60% of itself, and typically moves a centre by 0.1 eV, or by 0.3 for an early metal's d and 0.7 for a metal's p."}, "notes": ["Our DFT code projects the states on free atoms' orbitals, made orthogonal by Löwdin's method, and our own script averages over energy, so counts and shares are approximate.", "A shell's centre is the mean energy of the middle 80% of its filled states, over all its element's atoms, and its marks are the means around their 10% and 90% points. Its count includes its share of the bonds, so a formally empty shell has one too.", "Energies are from the Fermi level, and states are counted down to −12 eV, or −17 for La 5d, In 5s, In 5p, Ga 4s and Ga 4p. A shell may have gaps between its marks, so its centre is a mean and needn't be a level. Weight in a distant band can pull a mark far out, and the centre too.", "Densities of states are of both spins, and are converged to about 5%, except beside narrow peaks and in dips. Those at the Fermi level are averaged over about 0.1 eV, so beside a steep edge they take in its tail.", "The rest of the states lies in shells that aren't named, such as most elements' outer s, or in no orbital, as between the atoms. Most metals' empty p shells aren't projected on, so their neighbours' counts and shares take in part of that weight.", "The d shell of La is wide enough to take in part of the neighbours' states, so its weight in the filled states and at the Fermi level can be too high.", "The f shell of La is empty in the free atom, so its count is mixed in from other states, and its weight in the filled states and at the Fermi level depends much on the projection.", "These states are calculated without spin–orbit coupling, which would split In 5p and Ir 5d."], "structure": {"cell": {"a": 4.328, "c": 10.492}, "sites": [["La", "2g", 0, 0.5, 0.2331], ["Ir", "1a", 0, 0, 0], ["Ir", "1b", 0.5, 0.5, 0], ["Ir", "2g", 0, 0.5, 0.6436], ["In", "1c", 0.5, 0.5, 0.5], ["Ga", "1d", 0, 0, 0.5], ["Ga", "2g", 0, 0.5, 0.8811]], "relaxed_in": "r²SCAN", "starting_structure": "a calculated one from the Alexandria database"}, "values": {"filled_shells": {"La 5d": {"electrons_per_atom": 1.9, "centre_eV": -2.94, "lower_mark_eV": -6.9, "upper_mark_eV": -0.5}, "La 4f": {"electrons_per_atom": 0.2, "centre_eV": -1.98, "lower_mark_eV": -4.3, "upper_mark_eV": -0.4}, "Ir 5d": {"electrons_per_atom": 8.1, "centre_eV": -2.53, "lower_mark_eV": -4.4, "upper_mark_eV": -1.3}, "In 5s": {"electrons_per_atom": 1.1, "centre_eV": -6.29, "lower_mark_eV": -8.9, "upper_mark_eV": -2.0}, "In 5p": {"electrons_per_atom": 1.9, "centre_eV": -3.75, "lower_mark_eV": -7.8, "upper_mark_eV": -0.7}, "Ga 4s": {"electrons_per_atom": 1.1, "centre_eV": -7.07, "lower_mark_eV": -8.7, "upper_mark_eV": -2.7}, "Ga 4p": {"electrons_per_atom": 2.1, "centre_eV": -3.32, "lower_mark_eV": -6.2, "upper_mark_eV": -0.7}}, "states_at_the_fermi_level_per_eV_per_atom": 0.39, "mean_states_per_eV_per_atom_in_ranges_from_the_fermi_level": {"−1.5 to 0 eV": 0.54, "−0.3 to 0 eV": 0.38, "0 to 0.3 eV": 0.47, "0 to 1.5 eV": 0.57}, "shares_at_the_fermi_level_percent": {"Ir 5d": 33, "La 5d": 21, "Ga 4p": 20, "In 5p": 9, "Ga 4s": 4, "La 4f": 3, "In 5s": 2, "the rest": 8}, "states_at_the_fermi_level_per_eV_per_atom_of_its_element": {"La 5d": 0.41, "La 4f": 0.062, "Ir 5d": 0.32, "In 5s": 0.062, "In 5p": 0.35, "Ga 4s": 0.056, "Ga 4p": 0.26}}, "ground_state": {"method": "r²SCAN", "program": "our DFT code", "energy_above_hull_meV_per_atom": 25, "magnetic_order": "none"}, "notes_on_the_results": {"notes": ["Within 1.5 eV of the Fermi level the density of states, per eV and atom and averaged over about 0.1 eV, is highest (0.94) at the lower end of that range. Within 1.5 eV of the Fermi level it is lowest (0.35) at −0.80 eV."]}, "run_times": {"this_property": ["Our DFT code, r²SCAN single point with density of states (10 atoms, 256 k-points, 1,575-point k-mesh for the density of states): 38 s on 16 vCPUs (AMD EPYC)."]}}